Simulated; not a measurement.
{"formula": "Mg4ZnIn5", "space_group": "P4/mmm", "property": "Bader charges", "method": {"name": "r²SCAN, with Bader's analysis of the density", "program": "our DFT code", "known_error": "In our tests on over 100 crystals, our DFT code's and VASP's mean charges of an element differed by 0.01 e in the median, and by about 0.3 e at most, in perchlorates, where our DFT code's match a calculation with all the electrons."}, "notes": ["Sites are numbered by element in the order of the structure's list, and are given only where an element's atoms differ by 0.05 e or more.", "A Bader charge is not an oxidation state: in a salt it's usually smaller, and in an alloy it also counts how the atoms share the space.", "Our own script averages the atoms' charges, and gives any maximum of the density on a bond between two like atoms of a non-metal or metalloid to those atoms.", "Electrons between the atoms, as in an electride, count as an atom's unless the density has a maximum there."], "caution": "The crystal's structure or ground state is in some doubt; see the notes after the results.", "values": {"mean_charges_e": {"Mg": 1.41, "Zn": -0.06, "In": -1.12}, "charges_of_unlike_sites_e": {"In1": -1.42, "In2": -0.63, "In3": -1.45}, "mean_basin_volumes_Å3": {"Mg": 8.3, "Zn": 18.3, "In": 34.1}}, "structure": {"cell": {"a": 3.202, "c": 21.615}, "sites": [["Mg", "2g", 0, 0, 0.196], ["Mg", "2g", 0, 0, 0.3983], ["Zn", "1a", 0, 0, 0], ["In", "1d", 0.5, 0.5, 0.5], ["In", "2h", 0.5, 0.5, 0.0925], ["In", "2h", 0.5, 0.5, 0.2971]], "relaxed_in": "r²SCAN", "starting_structure": "a calculated one from the Alexandria database"}, "ground_state": {"method": "r²SCAN", "program": "our DFT code", "energy_above_hull_meV_per_atom": 49, "magnetic_order": "none"}, "notes_on_the_results": {"notes": ["The remaining notes are on the crystal's structure and ground state.", "The crystal's relaxation moved far from the starting structure."]}, "run_times": {"this_property": ["Our DFT code, r²SCAN single point with Bader charges (10 atoms, 484 k-points): 25 s on 4 vCPUs (Intel Xeon)."]}}